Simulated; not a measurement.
{"formula": "Na3Pr2NdSe6", "space_group": "C2/m", "property": "effective masses", "method": {"name": "r²SCAN+rVV10 without spin–orbit coupling or phonons, as the bare bands' conductivity masses, averaged over each edge's carriers at 300 K", "program": "Our DFT code and BoltzTraP2 26.3.1", "known_error": "We have no test with 4f electrons in the core, and in our tests against HSE06 with spin–orbit coupling, r²SCAN's mean masses were 8% off for the electrons of 12 semiconductors and 13% off for the holes of nine, which were mostly too light."}, "notes": ["A carrier's mass is the harmonic mean over directions.", "The distance to the next band is the least at one k-point, among the states within 0.1 eV of the edge.", "Real 4f levels, which are left out, can lie within the gap, and then take the place of a band edge.", "Coordinates of k are in the reciprocal axes of the conventional cell.", "The remaining notes are on the crystal's structure and ground state.", "Pr and Nd are calculated as trivalent, with their 4f electrons held in the core, so those moments and levels are left out. Their PAW files are pslibrary's, regenerated with an added f projector that was set by agreement with VASP.", "The gap in r²SCAN+rVV10 is usually too narrow, but the 4f levels that are left out, above all Pr's and Tb's, can really lie inside a wide gap, and make the real one narrower still."], "values": {"electron_mass_mₑ": 0.49, "electron_masses_by_direction_mₑ": {"along b": 0.44, "along a": 0.45, "normal to the ab plane": 0.6}, "electron_density_of_states_mass_mₑ": 1.2, "effective_density_of_conduction_states_at_300_K_per_cm3": 3.3e+19, "conduction_bottom_at": "zone-boundary point k = (0, 1, 0)", "distance_to_the_next_conduction_band_eV": 0.42, "hole_mass_mₑ": 1.1, "hole_masses_by_direction_mₑ": {"normal to the ab plane": 0.6, "along a": 1.8, "along b": 1.8}, "hole_density_of_states_mass_mₑ": 3.1, "effective_density_of_valence_states_at_300_K_per_cm3": 1.4e+20, "valence_top_at": "near k = (0.15, 0.13, −0.05)", "distance_to_the_next_valence_band_eV": 0.0}, "structure": {"cell": {"a": 7.397, "b": 12.808, "c": 7.312, "beta": 109.72}, "sites": [["Na", "2a", 0, 0, 0], ["Na", "4g", 0, 0.3332, 0], ["Pr", "4h", 0, 0.1667, 0.5], ["Nd", "2d", 0, 0.5, 0.5], ["Se", "4i", 0.2493, 0, 0.7415], ["Se", "8j", 0.2464, 0.3343, 0.7417]], "relaxed_in": "r²SCAN+rVV10", "starting_structure": "a calculated one from the Alexandria database"}, "ground_state": {"method": "r²SCAN+rVV10", "program": "our DFT code", "energy_above_hull_meV_per_atom": 0, "magnetic_order_without_4f_moments": "none"}, "notes_on_the_results": {"notes": ["The valence band comes within 0.02 eV of its top at a point near k = (0, 0.33, 0) too."]}, "run_times": {"this_property": ["Our DFT code, r²SCAN+rVV10 single point with band energies, 6 runs (12 atoms, 30 k-points): from 11 s (bands at 55 k-points) to 31 s (bands at 261 k-points) on 16 vCPUs (Intel Xeon), summing to 2.0 min.", "Our DFT code, r²SCAN+rVV10 single point with band energies (12 atoms, 30 k-points, bands at 1 k-point): 14 s on 4 vCPUs (Intel Xeon).", "BoltzTraP2, band interpolation and Boltzmann transport (12 atoms, 6 bands, 659 irreducible k-points): 37 s on 4 vCPUs (AMD EPYC).", "Together these used 36 vCPU-minutes."]}}